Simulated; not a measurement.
{"formula": "MgBi", "space_group": "P2_12_12_1", "property": "band gap", "method": {"name": "HSE06, without phonons or spin–orbit coupling, but for the values that name the coupling", "program": "dft", "known_error": "In our tests on 27 semiconductors to which it gave under 1 eV, HSE06 missed the measured gap by 0.2 eV on average."}, "notes": ["HSE06's band edges were sought on its k-mesh, at points where the ground state's bands lie at or near their edges, and where its own levels pointed to a narrower gap. So a place that symmetry doesn't fix is usually taken from those bands, and is only rough.", "The change that spin–orbit coupling makes to the gap is from HSE06 made self-consistent with it.", "In our tests on 16 gaps under 4 eV, HSE06 with the coupling was 0.2 eV narrower than measured on average, and it can be 1 eV narrower in an ionic crystal.", "Coordinates of k are in the reciprocal axes of the conventional cell."], "caution": "Some of these results are doubtful; see the notes after them.", "structure": {"cell": {"a": 5.027, "b": 8.038, "c": 11.766}, "sites": [["Mg", "4a", 0.0637, 0.1554, 0.0632], ["Mg", "4a", 0.1483, 0.2812, 0.3336], ["Bi", "4a", 0.08, 0.5146, 0.0105], ["Bi", "4a", 0.1726, 0.0391, 0.7413]], "relaxed_in": "r²SCAN+rVV10", "starting_structure": "a calculated one from the Alexandria database"}, "values": {"band_gap_eV": 0.32, "gap_type": "direct", "valence_top_at": "near k = (0.14, 0, 0)", "conduction_bottom_at": "near k = (0.14, 0, 0)", "least_direct_gap_eV": 0.32, "band_gap_with_spin_orbit_eV": 0.0}, "ground_state": {"method": "r²SCAN+rVV10", "program": "dft", "energy_above_hull_meV_per_atom": 71, "band_gap_eV": 0.26, "band_gap_with_spin_orbit_eV": 0.0, "magnetic_order": "none"}, "notes_on_the_results": {"notes": ["With the coupling, any gap is under 0.05 eV.", "The remaining notes are on the crystal's structure and ground state.", "Learned potentials relaxed some other structures of this formula and put them higher, and DFT didn't calculate them, so one may still be lower."]}, "run_times": {"this_property": ["HSE06 single point with band energies, 7 runs (16 atoms): from 29 s (30 k-points, bands at 12 k-points) to 1.7 min (54 k-points, bands at 8 k-points) on 32 vCPUs, summing to 5.7 min.", "HSE06 single point with band energies, 4 runs (16 atoms, 8 k-points): from 34 s to 56 s (both of those: bands at 7 k-points) on 16 vCPUs (Intel Xeon), summing to 3.2 min.", "HSE06+SOC single point with band energies (16 atoms, 30 k-points, bands at 3 k-points): 16 min on 8 vCPUs (Intel Xeon).", "Together these used 6.0 vCPU-hours."]}}